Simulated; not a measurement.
{"formula": "C24H36N10Ni", "space_group": "P-1", "property": "Bader charges", "method": {"name": "r²SCAN+rVV10, with Bader's analysis of the density", "program": "our DFT code", "known_error": "In our tests on over 100 crystals, our DFT code's and VASP's mean charges of an element differed by 0.01 e in the median, and by about 0.3 e at most, in perchlorates, where our DFT code's match a calculation with all the electrons."}, "notes": ["Sites are numbered by element in the order of the structure's list, and are given only where an element's atoms differ by 0.05 e or more.", "A Bader charge is not an oxidation state: in a salt it's usually smaller, and in an alloy it also counts how the atoms share the space.", "Our own script averages the atoms' charges, and gives any maximum of the density on a bond between two like atoms of a non-metal or metalloid to those atoms.", "The remaining notes are on the crystal's structure and ground state.", "In a crystal of molecules, the gap in r²SCAN+rVV10 was typically 35 to 45% narrower than by G₀W₀ in our tests."], "values": {"mean_charges_e": {"Ni": 0.94, "C": 0.4, "N": -1.27, "H": 0.06}, "charges_of_unlike_sites_e": {"C1": -0.06, "C2": -0.04, "C3": 0.35, "C4": 0.42, "C5": 1.64, "C6": -0.05, "C7": 0.36, "C8": 0.33, "C9": 0.34, "C10": -0.06, "C11": -0.05, "C12": 1.66, "N1": -1.24, "N2": -1.27, "N3": -1.26, "N4": -1.33, "N5": -1.26, "H1": 0.04, "H2": 0.03, "H3": 0.01, "H4": 0.04, "H5": 0.02, "H6": 0.07, "H7": 0.06, "H8": 0.03, "H9": 0.02, "H10": 0.03, "H11": 0.04, "H12": 0.05, "H13": 0.07, "H14": 0.4, "H15": 0.03, "H16": 0.04, "H17": 0.04, "H18": 0.04}, "mean_basin_volumes_Å3": {"Ni": 11.2, "C": 9.4, "N": 12.5, "H": 6.4}}, "structure": {"cell": {"a": 5.968, "b": 9.6, "c": 11.131, "alpha": 81.21, "beta": 78.6, "gamma": 76.17}, "sites": [["Ni", "1a", 0, 0, 0], ["C", "2i", 0.0262, 0.3323, 0.6525], ["C", "2i", 0.0402, 0.7808, 0.2656], ["C", "2i", 0.0863, 0.1448, 0.3533], ["C", "2i", 0.1104, 0.0821, 0.7421], ["C", "2i", 0.1636, 0.8323, 0.8039], ["C", "2i", 0.243, 0.3136, 0.5754], ["C", "2i", 0.25, 0.6522, 0.6594], ["C", "2i", 0.2692, 0.4269, 0.0861], ["C", "2i", 0.2918, 0.284, 0.919], ["C", "2i", 0.3261, 0.064, 0.6611], ["C", "2i", 0.3917, 0.1776, 0.58], ["C", "2i", 0.3996, 0.7786, 0.9539], ["N", "2i", 0.0566, 0.9694, 0.8307], ["N", "2i", 0.119, 0.7883, 0.7019], ["N", "2i", 0.3036, 0.8974, 0.0073], ["N", "2i", 0.3075, 0.7359, 0.8669], ["N", "2i", 0.407, 0.3146, 0.0116], ["H", "2i", 0.0383, 0.1146, 0.4523], ["H", "2i", 0.093, 0.5627, 0.3501], ["H", "2i", 0.1098, 0.3947, 0.1381], ["H", "2i", 0.1795, 0.3841, 0.8865], ["H", "2i", 0.2014, 0.2212, 0.342], ["H", "2i", 0.1808, 0.0495, 0.3091], ["H", "2i", 0.2066, 0.7626, 0.2043], ["H", "2i", 0.1856, 0.5599, 0.7128], ["H", "2i", 0.2946, 0.4032, 0.5133], ["H", "2i", 0.2332, 0.6541, 0.5632], ["H", "2i", 0.1824, 0.2043, 0.9553], ["H", "2i", 0.2198, 0.5258, 0.0254], ["H", "2i", 0.3726, 0.4463, 0.1494], ["H", "2i", 0.3915, 0.919, 0.0688], ["H", "2i", 0.4165, 0.2443, 0.8393], ["H", "2i", 0.4335, 0.6372, 0.6671], ["H", "2i", 0.4455, 0.9595, 0.6652], ["H", "2i", 0.5616, 0.1592, 0.5209]], "relaxed_in": "r²SCAN+rVV10", "starting_structure": "a measured one from the Crystallography Open Database"}, "ground_state": {"method": "r²SCAN+rVV10", "program": "our DFT code", "energy_above_hull_meV_per_atom": 159, "magnetic_order": "none"}, "notes_on_the_results": {"notes": ["The remaining notes are on the crystal's structure and ground state.", "Its volume ends 6% smaller than in the measured structure from which it began. The calculation leaves out thermal and zero-point expansion."]}, "run_times": {"this_property": ["Our DFT code, r²SCAN+rVV10 single point with Bader charges (71 atoms, 72 k-points): 33 s on 16 vCPUs (AMD EPYC)."]}}